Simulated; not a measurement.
{"formula": "TiCrIrAl", "space_group": "F-43m", "property": "magnetocrystalline anisotropy and orbital moments", "method": {"name": "r²SCAN with spin–orbit coupling, in the projected form, by second variation, summed by tetrahedra", "program": "dft", "known_error": "On 20 ferromagnetic metals in our tests, given their measured structures and orders, it had the measured easy direction for 16 and the anisotropy constant within a factor of two for 10, but another order can reverse its sign. r²SCAN has no unique form for spins that can tilt. On 60 random magnets with small cells, in the DFT code but with smearing, older PAW data and coarser k-meshes, the spin–orbit part in its multicollinear form, which we trust less, differed from the projected form's by a median of 21%, and had the other sign for 6. In the projected form, second variation came within 10% of self-consistent runs for 56 of the 58 of those that had both."}, "notes": ["With so heavy an element, second variation can be a third off a self-consistent result.", "The anisotropy is for 0 K, and includes the dipolar energy. We haven't tested the orbital moments against measurements.", "The remaining notes are on the crystal's structure and ground state.", "r²SCAN puts the magnetic metals Cr, Fe and Co too low in energy beside many of their compounds, so one that has been made can seem unstable, most of all where that element is among its competing phases.", "r²SCAN can give a metal moments that are too large, or that the real one lacks, and can choose the wrong order."], "caution": "The crystal's structure or ground state is in some doubt; see the notes after the results.", "structure": {"cell": {"a": 6.081}, "sites": [["Ti", "4a", 0, 0, 0], ["Cr", "4c", 0.25, 0.25, 0.25], ["Ir", "4d", 0.75, 0.75, 0.75], ["Al", "4b", 0.5, 0.5, 0.5]], "relaxed_in": "r²SCAN", "starting_structure": "a calculated one from the Open Quantum Materials Database"}, "values": {"anisotropy_constant_MJ_per_m3": -0.28, "anisotropy_energy_meV_per_magnetic_atom": -0.098, "easy_plane_at_right_angles_to": "[1 −1 1]", "direction_is_clear_of_the_k_point_error": true, "field_that_turns_it_out_of_the_plane_T": 1.7, "spin_magnetisation_T": 0.41, "orbital_moments_μB": {"spins along [1 −1 1]": {"Ti": -0.009, "Cr": 0.067, "Ir": 0.011}, "spins along [110]": {"Ti": -0.008, "Cr": 0.057, "Ir": 0.011}}}, "ground_state": {"method": "r²SCAN", "program": "dft", "energy_above_hull_meV_per_atom": 38, "magnetic_order": "ferromagnetic", "kind_of_order_is_decided_in_this_method": false}, "notes_on_the_results": {"notes": ["Spin–orbit coupling is added to the collinear state by second variation. In r²SCAN the spin moments within atomic spheres are Ti −0.29 and −0.37; Cr 2.88 and 1.50; Ir 0.09 and 0.05 μB. The magnetic atoms are taken to be those of Cr.", "The spins lie in the plane at right angles to [1 −1 1]. Along [1 −1 1] they cost 0.098 meV per magnetic atom more, so K = −0.280 MJ/m³, to within about 0.065 from the k-points and how they are summed. The order has less symmetry than the crystal, and these directions are for one of its domains.", "In meV per magnetic atom, the energy along [110] less that along [1 −1 1] is made of −0.140 from spin–orbit coupling in second variation with smearing, +0.045 from removing the smearing and −0.004 from the dipolar fields between the atoms (without a sample's shape). Half the change in each element's spin–orbit energy is Ti +0.003, Cr +0.036, Ir −0.201, Al +0.000. That splits what two elements cause together equally between them, and would add up to the first part if second order were exact.", "Orbital moments are means over a site's atoms, projected on orthogonalised (Löwdin) atomic orbitals, in second variation, and positive where parallel to the atom's spin.", "As a magnet it has no easy axis, and so no magnetic hardness.", "The dipolar part is summed over the spin density of the run without spin–orbit coupling. It leaves out each atom's field on itself, taking an atom to be all the points that lie nearest to it.", "In its projected form, r²SCAN sees the spin density only along the direction that is being tested, so a tilt of the spins away from that direction has no exchange field.", "By the DFT code's own check, the state without spin–orbit coupling may be unstable. No lower one was sought, and it could have another anisotropy.", "The finest k-mesh has 5,292 points. The directions' energies are summed on it by tetrahedra, which have no smearing but converge more slowly with the k-mesh. The density, the spin and orbital moments and the elements' shares have a Gaussian smearing of 0.1 eV. The PAW data and the cutoff, of 627 eV, are the defaults of the DFT code.", "The remaining notes are on the crystal's structure and ground state.", "The magnetic order is undecided, since the lowest states are too close to rank with confidence.", "A distortion to a lower symmetry shifts atoms by up to 0.06 Å, which is averaged out in the structure that is given.", "Spin–orbit coupling takes the ground state's density of states at the Fermi level from 0.69 to 0.29 per eV per atom. So large a change may come from a sharp peak, and is then unreliable."]}, "run_times": {"this_property": ["r²SCAN single point (16 atoms, 196 k-points, spin-polarised): 58 s on 4 vCPUs (Intel Xeon).", "NumPy and SciPy, dipolar sum over the spin density: 7 s on 4 vCPUs (Intel Xeon).", "r²SCAN single point with force-theorem magnetic anisotropy, continued from the converged state, 3 runs (16 atoms, 196 k-points, spin-polarised): from 2.6 min to 23 min (5,292-point k-mesh for the non-self-consistent bands) on 4 vCPUs (Intel Xeon), summing to 35 min.", "Together these used 2.4 vCPU-hours."]}}